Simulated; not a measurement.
{"material": "amorphous Ge₂₁S₆₅Te₁₄", "family": "selector and phase-change alloys", "design": {"base": "S", "second": "Te", "second_percent": 14, "third": "Ge", "third_percent": 21, "fourth": null, "fourth_percent": 0}, "nominal_atomic_percent": {"Ge": 21.0, "S": 65.0, "Te": 14.0}, "method": "One cell of this glass, which learned potentials quenched from the melt and DFT then relaxed. One cell's values scatter about the glass's. The melts were cooled under a load, which was chosen to bring six trial glasses near their measured densities. So fast a quench leaves more disorder than a real glass has, and the composition may really crystallise or unmix. VASP then calculated the cells in r²SCAN+rVV10 at one k-point, without spin. A cell counts as relaxed if no force is over 0.15 eV/Å. A learned potential proposes how the ions follow a strain or a field, and directions in which it slides are pinned. That can leave one cell's modulus a fifth too high. The moduli are Voigt's averages, an upper bound. Neighbours are counted within 0.4 Å of the sum of their covalent radii but not across four-membered rings, and their means are over the atoms. The mean bond length averages each kind of bond's median. The formation energy is from the elements' crystals and molecules, whose runs had their own cutoff and k-meshes, with no correction. The electrons' responses are plain r²SCAN's. The spectrum is of independent electrons on a finer mesh, with the empty bands raised by HSE06's shift. Tauc's line is fitted where α is 100,000 to 400,000 per cm. The index is at 1550 nm, from that spectrum alone. The index leaves out the defects' absorption, below the Tauc gap or under 0.25 eV in r²SCAN. A nearly gapless cell's index can be a fifth from the others'.", "check_against_measurements": {"summary": "Against measurements on chalcogenide films and glasses, this method's mean error, and its root-mean-square error in a change, were: density 3% low and 4% (32 cases, and 1 with no value); Young's modulus 14% low and 20% (32 cases); index 7% high and 11% (18 cases); dielectric constant κ 4% high and 24% (8 cases, and 2 with no value); Tauc gap 22% low and 29% (27 cases). Over amorphous materials of all sorts, they were 1% high and 2% for 50 bond lengths, and 1% high and 13% for 53 coordination numbers. Between like materials the Tauc gap did no better than predicting no change. There were too few cases to judge dielectric constant κ. No formation energy or thermal conductivity was compared.", "properties": {"density": {"bar": "met", "least_change_taken_as_resolved": "10%"}, "Young's modulus": {"bar": "missed, with an error in a change of 20%, against a bar of 13% and 44% for predicting no change", "least_change_taken_as_resolved": "22%"}, "refractive index": {"bar": "missed, with an error in a change of 11%, against a bar of 3.5% and 22% for predicting no change", "least_change_taken_as_resolved": "13%"}, "mean bond length": {"bar": "missed, with an error in a change of 2.7% among films, against a bar of 2% and 22% for predicting no change", "least_change_taken_as_resolved": "4%"}, "mean coordination number": {"bar": "missed, with an error in a change of 13% (15% among films), against a bar of 10% and 69% for predicting no change", "least_change_taken_as_resolved": "17%"}}, "failed": {"Tauc gap, between like materials": "an error in a change of 29%, against a bar of 9% and 24% for predicting no change"}}, "atoms_in_the_cell": {"Ge": 21, "S": 65, "Te": 14}, "density_g_per_cm3": 3.069, "youngs_modulus_gpa": 15.957, "mean_coordination": 2.42, "mean_bond_length_angstrom": 2.268, "formation_energy_ev_per_atom": -0.144, "static_dielectric_constant": 7.021, "refractive_index": 2.289, "tauc_gap_ev": 1.735, "bulk_modulus_gpa": 10.045, "shear_modulus_gpa": 6.459, "electronic_dielectric_constant": 5.168, "hse06_gap_between_levels_at_gamma_ev": 1.523, "failures": [], "structure_from_the_learned_potential": {"cubic_cell_side_angstrom": 14.303, "positions_angstrom": {"Ge": [[13.22, 0.164, 6.854], [0.261, 8.401, 4.92], [6.142, 2.963, 1.61], [10.253, 12.687, 6.66], [7.094, 8.704, 8.245], [1.055, 6.404, 2.824], [1.912, 11.173, 11.053], [8.608, 5.563, 7.314], [13.041, 11.606, 4.75], [3.929, 5.347, 12.204], [0.643, 8.813, 8.45], [9.575, 10.753, 9.538], [1.504, 7.083, 13.823], [3.956, 5.512, 1.279], [5.987, 5.618, 9.502], [4.82, 12.103, 13.186], [4.651, 12.876, 10.128], [6.936, 11.337, 1.417], [7.198, 12.525, 7.999], [4.775, 0.845, 3.856], [12.949, 10.173, 10.863]], "S": [[11.013, 12.542, 4.566], [7.386, 11.372, 3.646], [7.533, 2.148, 3.21], [3.6, 4.006, 13.958], [14.135, 6.754, 8.462], [2.88, 5.192, 3.179], [4.13, 12.307, 5.449], [4.943, 14.005, 12.028], [0.05, 12.647, 6.252], [8.628, 11.817, 0.176], [2.153, 9.163, 10.086], [9.651, 4.521, 2.358], [1.736, 3.417, 5.979], [5.272, 10.715, 10.517], [8.244, 7.664, 6.613], [2.741, 5.123, 6.561], [14.109, 6.211, 4.666], [4.169, 1.972, 2.021], [1.861, 6.114, 11.857], [11.972, 10.662, 0.096], [12.605, 9.429, 5.183], [8.411, 12.617, 9.841], [6.403, 10.842, 12.236], [8.236, 13.562, 6.333], [5.649, 6.822, 12.444], [2.829, 11.125, 13.115], [11.536, 7.591, 1.765], [13.156, 0.686, 3.48], [11.391, 13.997, 8.056], [11.434, 6.312, 0.177], [6.542, 9.066, 1.295], [12.357, 3.378, 7.801], [14.175, 11.813, 11.688], [5.156, 8.618, 4.68], [7.187, 5.937, 11.378], [6.756, 4.405, 7.834], [1.694, 9.147, 6.481], [0.715, 1.081, 2.7], [6.859, 0.211, 3.284], [0.286, 5.752, 0.829], [5.551, 13.959, 8.427], [13.146, 10.09, 8.666], [14.174, 11.679, 2.838], [6.392, 10.57, 7.198], [1.237, 8.627, 2.907], [0.417, 2.43, 1.161], [10.899, 10.94, 11.301], [4.419, 4.224, 10.335], [13.919, 2.877, 8.963], [5.094, 12.523, 1.03], [12.831, 1.713, 5.22], [8.415, 8.908, 10.018], [0.37, 8.974, 13.47], [0.259, 0.918, 8.508], [6.083, 5.215, 1.906], [9.873, 5.495, 9.184], [3.224, 13.545, 4.074], [5.213, 7.596, 8.768], [13.287, 8.281, 12.08], [5.042, 2.053, 5.702], [2.501, 12.79, 9.634], [9.52, 4.479, 5.653], [10.163, 10.583, 7.398], [3.501, 7.568, 0.444], [6.83, 2.72, 13.807]], "Te": [[0.976, 1.455, 13.321], [12.862, 0.639, 12.232], [7.912, 0.542, 13.888], [9.992, 9.589, 0.971], [3.878, 10.387, 3.884], [10.278, 6.264, 3.963], [3.007, 1.622, 6.954], [11.328, 2.725, 13.073], [7.439, 8.964, 3.522], [1.979, 5.657, 8.765], [12.577, 12.63, 1.285], [10.176, 1.404, 0.859], [9.14, 5.616, 0.298], [10.265, 3.117, 9.02]]}}, "structure_relaxed_by_dft": {"cubic_cell_side_angstrom": 14.292, "positions_angstrom": {"Ge": [[13.267, 0.174, 6.854], [0.299, 8.408, 4.916], [6.181, 2.95, 1.615], [10.295, 12.634, 6.634], [7.032, 8.704, 8.217], [1.094, 6.385, 2.854], [1.907, 11.151, 11.035], [8.513, 5.57, 7.316], [13.105, 11.618, 4.726], [3.863, 5.371, 12.214], [0.626, 8.853, 8.416], [9.563, 10.706, 9.481], [1.472, 7.082, 13.856], [3.98, 5.498, 1.282], [5.9, 5.659, 9.491], [4.847, 12.039, 13.14], [4.651, 12.867, 10.087], [6.95, 11.23, 1.362], [7.2, 12.522, 7.941], [4.773, 0.84, 3.862], [12.951, 10.178, 10.839]], "S": [[11.054, 12.518, 4.532], [7.382, 11.285, 3.608], [7.525, 2.098, 3.252], [3.59, 3.992, 13.956], [14.073, 6.804, 8.407], [2.919, 5.162, 3.197], [4.107, 12.346, 5.516], [4.929, 13.972, 12.004], [0.141, 12.67, 6.224], [8.573, 11.705, 0.057], [2.117, 9.127, 10.08], [9.62, 4.495, 2.321], [1.818, 3.496, 5.944], [5.239, 10.702, 10.448], [8.158, 7.661, 6.567], [2.768, 5.197, 6.595], [14.128, 6.214, 4.7], [4.188, 1.981, 2.013], [1.78, 6.134, 11.874], [11.932, 10.754, 0.026], [12.638, 9.449, 5.186], [8.403, 12.577, 9.798], [6.42, 10.807, 12.135], [8.287, 13.55, 6.297], [5.538, 6.9, 12.406], [2.859, 11.038, 13.071], [11.624, 7.612, 1.745], [13.337, 0.612, 3.538], [11.455, 13.891, 8.052], [11.478, 6.311, 0.163], [6.579, 8.956, 1.324], [12.025, 3.282, 7.679], [14.17, 11.802, 11.714], [5.021, 8.624, 4.69], [7.079, 5.994, 11.377], [6.672, 4.401, 7.854], [1.733, 9.173, 6.48], [0.89, 1.208, 2.837], [6.837, 0.16, 3.317], [0.306, 5.696, 0.878], [5.557, 13.974, 8.38], [13.148, 10.17, 8.631], [14.216, 11.703, 2.795], [6.368, 10.573, 7.134], [1.305, 8.61, 2.912], [0.549, 2.371, 1.172], [10.88, 10.913, 11.257], [4.316, 4.267, 10.314], [13.816, 3.076, 8.57], [5.075, 12.396, 1.022], [12.807, 1.68, 5.198], [8.372, 8.885, 9.99], [0.216, 8.931, 13.572], [0.114, 1.062, 8.607], [6.117, 5.22, 1.912], [9.775, 5.621, 9.196], [3.182, 13.56, 4.129], [5.123, 7.633, 8.733], [13.241, 8.278, 12.082], [5.069, 2.053, 5.713], [2.481, 12.768, 9.601], [9.445, 4.449, 5.683], [10.126, 10.514, 7.337], [3.481, 7.569, 0.475], [6.885, 2.688, 13.816]], "Te": [[1.113, 1.229, 13.431], [12.956, 0.633, 12.234], [7.979, 0.519, 13.948], [10.104, 9.511, 0.995], [3.877, 10.469, 3.901], [10.272, 6.163, 3.995], [3.026, 1.676, 6.942], [11.456, 2.697, 13.137], [7.367, 8.895, 3.588], [1.912, 5.682, 8.773], [12.545, 12.644, 1.308], [10.252, 1.374, 0.916], [9.164, 5.678, 0.298], [10.168, 3.26, 9.261]]}}, "run_times": ["melt and quench on a learned NEP in LAMMPS, and an anneal on PET-MAD-S 1.6, 6 runs (100 atoms): 1,156 to 1,304 s each on 4 vCPUs (AMD EPYC).", "r²SCAN+rVV10 relaxation in VASP, 6 runs (100 atoms): 646 to 2,484 s each on 16 vCPUs (AMD EPYC, Intel Xeon).", "r²SCAN response to a field in VASP, 4 runs (100 atoms): 1,973 to 3,849 s each on 16 vCPUs (AMD EPYC).", "r²SCAN+rVV10 force constants in VASP, 4 runs (100 atoms): 475 to 656 s each on 16 vCPUs (AMD EPYC, Intel Xeon).", "r²SCAN+rVV10 elastic constants in VASP, 6 runs (100 atoms): 938 to 2,103 s each on 16 vCPUs (AMD EPYC).", "HSE06 levels in VASP, 4 runs (100 atoms): 181 to 219 s each on 16 vCPUs (AMD EPYC, Intel Xeon).", "r²SCAN optical spectrum in VASP, 4 runs (100 atoms): 483 to 854 s each on 16 vCPUs (AMD EPYC)."]}